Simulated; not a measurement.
{"formula": "Ag2HgSnS4", "space_group": "I-42m", "property": "vacancy", "of": {"defect": "Sn vacancy", "charge": 0}, "method": {"name": "r²SCAN+rVV10 supercell, relaxed in a fixed cell", "program": "dft", "known_error": "In 25 pure metals the vacancy's energy was 0.3 eV from the measured one on average and up to 1.1 eV off, and five vacancies other than O's in compounds with a gap were 0.2 to 1.1 eV too low; no alloy or metallic compound was checked, and of magnetic compounds only two oxides, whose O vacancies were 0.3 and 0.9 eV too high."}, "notes": ["Only the neutral defect was calculated, though in a crystal with a gap a charged one may cost less.", "The values leave out spin–orbit coupling.", "The remaining notes are on the crystal's structure and ground state.", "r²SCAN+rVV10 puts Cu's and Ag's filled d levels too high, so such a compound's gap is typically 0.6 to 1.1 eV too narrow, and can close."], "values": {"formation_energy_with_its_atom_put_in_its_element_eV": null, "element_as": null, "change_of_net_moment_muB": null}, "structure": {"cell": {"a": 5.719, "c": 11.889}, "sites": [["Ag", "4d", 0, 0.5, 0.25], ["Hg", "2a", 0, 0, 0], ["Sn", "2b", 0, 0, 0.5], ["S", "8i", 0.2385, 0.2385, 0.3772]], "relaxed_in": "r²SCAN+rVV10", "starting_structure": "a calculated one from the Alexandria database"}, "ground_state": {"method": "r²SCAN+rVV10", "program": "dft", "energy_above_hull_meV_per_atom": 21, "magnetic_order": "none"}, "notes_on_the_results": {"notes": ["Its energy isn't settled. The electrons or holes that it frees crowd the bands of so small a supercell, which can make its energy far too high. In a supercell of 64 atoms that repeats every 11.4 Å, the calculation gave 3.47 eV for the vacancy, against grey Sn (space group Fd-3m). That is after 1.25 eV was taken off, by an estimate, for electrons or holes that crowd the bands. A lone vacancy's energy in this crystal may be very different, so nothing here counts as a value. A learned potential (PET-OMat) gave DFT its first guess. Five further starting structures for DFT had a new bond or two between the vacancy's anions, or one anion moved into the empty site. One of the first kind gave the lowest form."]}, "run_times": {"this_property": ["The learned potential PET-OMat, relaxations of a supercell with a vacancy (63 atoms, 1 defect position): 33 s on 16 vCPUs (Intel Xeon).", "r²SCAN+rVV10 relaxation in a fixed cell, 10 runs (9 k-points): from 46 s (63 atoms, 6 steps) to 4.5 min (63 atoms, 25 steps) on 16 vCPUs (AMD EPYC), summing to 14 min.", "r²SCAN+rVV10 single point, 21 runs (63 atoms): from 36 s to 98 s (both of those: 32 k-points) on 16 vCPUs (AMD EPYC), summing to 21 min.", "r²SCAN+rVV10 single point (8 atoms, 72 k-points): 9 s on 4 vCPUs (AMD EPYC).", "Together these used 9.6 vCPU-hours.", "Its runs, timed or not, include those on the perfect crystal, but not any shared ones behind its element's energy."]}}